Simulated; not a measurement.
{"material": "A free film of tetragonal (P4₂/nmc) Hf0.5Zr0.5O2 with (101) faces, 3 layers of cations thick, at its crystal's own lattice, with 4 × (H2O taken up) on each face of the cell", "series": ["A free film of tetragonal (P4₂/nmc) Hf0.5Zr0.5O2 with (101) faces, 3 layers of cations thick, at its crystal's own lattice, with both faces ended alike. What changes is the ending.", "A free film of tetragonal (P4₂/nmc) Hf0.5Zr0.5O2 with (101) faces, at its crystal's own lattice, with 4 × (H2O taken up) on each face of the cell. What changes is the thickness.", "A free film of a compound in the phase tetragonal (P4₂/nmc) with (101) faces, 3 layers of cations thick, at its crystal's own lattice, with 4 × (H2O taken up) on each face of the cell. What changes is the compound.", "A free film of Hf0.5Zr0.5O2 with faces that come from the fluorite cube's {111}, 3 layers of cations thick, at its crystal's own lattice, with 4 × (H2O taken up) on each face of the cell. What changes is the phase and its face."], "method": "Plane-wave PAW DFT in VASP 6.6.1, with static nuclei and a 600 eV cutoff, on a neutral periodic film of Hf6Zr6O32H16 with 14 Å of vacuum and a dipole correction. It was cut from the crystal's r²SCAN+rVV10 structure (indexed on a cell of 3.580, 3.580 and 5.181 Å at 90.0°, 90.0° and 90.0°), with a face of 7.159 × 7.243 Å at 60.4°. Hf and Zr fill alternate planes, which cross the film. Energies are on a 1×2 k-mesh that is shifted off Γ. Levels are on a 2×2 one with Γ, which can miss a band's edge, and so are HSE06's energies, as differences from r²SCAN+rVV10's. One-shot HSE06 is HSE06's energy and levels on r²SCAN+rVV10's orbitals, without self-consistency. There is no vibrational energy, substrate or electrode. The learned potential PET-MAD, with an electrostatic term of ours, relaxed 1458 arrangements of a face on 1 cut of the crystal, with the inside held, and then 48 whole films. It also relaxed 12 starts made from the forms that like films take at another thickness or strain, in a smaller cell or in a like compound, or from its own with Hf and Zr exchanged. With steps from PET-MAD, r²SCAN+rVV10 relaxed 4 structures, and this is the lowest that keeps the phase. The others ended -0.06, +0.09 and -0.36 eV from it. No larger cell was searched, and no other phase unless this film or a like one fell into it. Every atom was free, with no symmetry. The other functionals' values are single points on that structure and on its crystal's. By our own marks, a film keeps its phase if at most a twentieth of its middle layers' bonds break, as few are new, and as vectors they lie within 0.3 Å of the crystal's on average, and keep 40% of the differences between their lengths. A bond that moves by over 1.2 Å counts as broken.", "known_errors": ["r²SCAN+rVV10's adsorption energies of water, with no vibrations, against 10 heats measured on oxides' powders: 39% off on average (our mark is 25%), and 10 are too large in size; the changes between them are 59% off (mark 50%), and 26 of 33 go the right way. This missed our marks.", "r²SCAN+rVV10's adsorption energies of water and ammonia, with no vibrations, against 6 from thermal desorption off single faces of TiO2 and MgO: 24% off on average (our mark is 25%), and 5 are too large in size; the changes between them are 40% off (mark 50%), and 6 of 6 go the right way. This met our marks.", "r²SCAN+rVV10's surface energies with water, against 7 measured on powders: 62% off on average (our mark is 25%), and 0 are too large in size; the changes between them are 92% off (mark 50%), and 13 of 17 go the right way. This missed our marks.", "The crystals' ionisation energies in HSE06, one-shot or self-consistent, against 9 from photoemission on oxides and GaN: 7% off on average (our mark is 10%), and 3 are too large in size; the changes between them are 71% off (mark 50%), and 24 of 27 go the right way. This missed our marks.", "A search with twice the effort, from another seed, found a lower form, by over 0.02 J/m², in 3 of 34 films with an ending or moved ions that keep their phase. The largest gain was 0.09 J/m², or 8% of their mean surface energy.", "The records give the forms so found, but a film with no such start may have missed as much.", "With hydrogen on the faces, the levels depend on which of several nearly tied arrangements is lowest. In 33 of our first 94 watered films with several forms, those within 0.1 eV of each other differed by over 0.5 eV in the vacuum's step, and by up to 1.9 eV, or 30% of an ionisation energy.", "In PBEsol, Quantum ESPRESSO's energies for each area differ from VASP's by 1.1% on average, in 82 of our bare films.", "On average over the 306 of our bare Hf0.5Zr0.5O2 films that had both, one-shot HSE06 differs from self-consistent HSE06 by 0.2% in the energy for each area, +0.05 eV (+0.6%) in the ionisation energy and +0.13 eV (+2.4%) in the gap."], "doubts": ["Some of these results are doubtful; see the notes after them."], "thickness_at_the_crystal's_density_nm": 0.88, "r²SCAN+rVV10_phase": "Of the 64 bonds that its middle has as cut, it has broken 0, and it has made 0 new. As vectors they lie 0.12 Å from the crystal's, and have 124% of the differences between their lengths. The coordination there is 6.4. So it keeps its phase. It is only metastable, as another film that was found lies 0.36 eV a cell (30 meV per cation) lower in r²SCAN+rVV10, at the same lattice. Of the 64 bonds that that one's middle has as cut, it has broken 8, and it has made 0 new. As vectors they lie 0.47 Å from the crystal's, and have 125% of the differences between their lengths. The coordination there is 6.5. So it has left its phase, as it was cut. Of the compound's crystals that we calculated, each turned and strained to fit, the nearest to its middle is polar orthorhombic (Pca2₁), with the atoms a root-mean-square 0.11 Å off, and the next is tetragonal (P4₂/nmc), at 0.36 Å.", "energies": {"about": "The film's energy over that of its crystal and the gases, for the area of its two faces, so it's their mean. The cell takes up 8 H2O, as free molecules at 0 K.", "surface_energy_J_per_m2": {"r²SCAN+rVV10": -0.301, "r²SCAN": -0.332, "PBEsol": -0.348, "LDA": -0.663, "one-shot HSE06": -0.189, "HSE06": -0.195}, "the_compound's_usual_phase": "monoclinic (P2₁/c)", "the_film's_energy_over_that_phase's_crystal_and_the_gases_meV_per_cation": {"r²SCAN+rVV10": -46.4, "r²SCAN": -41.6, "PBEsol": -56.5, "LDA": -226.3, "one-shot HSE06": 37.1, "HSE06": 33.6}, "its_own_crystal's_part_of_that_meV_per_cation": {"r²SCAN+rVV10": 94.9, "r²SCAN": 114.1, "PBEsol": 106.6, "LDA": 84.7, "one-shot HSE06": 125.9, "HSE06": 124.8}, "coverage": "8.87 × (H2O taken up) per nm²", "energy_of_the_change_from_the_bare_film_eV": {"for": "each (H2O taken up)", "r²SCAN+rVV10": -1.263, "r²SCAN": -1.124, "PBEsol": -1.094, "LDA": -1.477, "one-shot HSE06": -0.956, "HSE06": -0.958, "methods_agree_on_the_sign": "yes"}}, "r²SCAN+rVV10_stress": {"about": "The film's stress beyond its crystal's, as the mean of its two faces. It's positive where a face would shrink, and x is along the cell's first axis.", "surface_stress_N_per_m": {"xx": -1.35, "yy": 1.13, "xy": 0.0}}, "levels_eV": {"the_top's_vacuum_over_the_bottom's": {"r²SCAN+rVV10": -0.03, "r²SCAN": -0.03, "PBEsol": -0.02, "LDA": -0.03, "HSE06": -0.04}, "about_the_edges": "Against the vacuum beside each face. The film's own edges are its last filled and first empty levels, wherever in the film they lie. The crystal's edges are those of the bulk, placed by the mean potential at the middle layers' cations, so they leave out surface states and confinement.", "the_film's_own_edges": {"r²SCAN+rVV10": {"top": {"ionisation_energy": 5.89, "electron_affinity": 1.04}, "bottom": {"ionisation_energy": 5.92, "electron_affinity": 1.07}, "gap": 4.85}, "one-shot HSE06": {"top": {"ionisation_energy": 6.62, "electron_affinity": 0.98}, "bottom": {"ionisation_energy": 6.64, "electron_affinity": 1.01}, "gap": 5.64}, "HSE06": {"top": {"ionisation_energy": 6.58, "electron_affinity": 1.01}, "bottom": {"ionisation_energy": 6.62, "electron_affinity": 1.05}, "gap": 5.57}}, "the_crystal's_edges": {"r²SCAN+rVV10": {"top": {"ionisation_energy": 5.83, "electron_affinity": 1.01}, "bottom": {"ionisation_energy": 5.86, "electron_affinity": 1.04}, "gap": 4.82}, "one-shot HSE06": {"top": {"ionisation_energy": 6.54, "electron_affinity": 0.5}, "bottom": {"ionisation_energy": 6.57, "electron_affinity": 0.53}, "gap": 6.03}, "HSE06": {"top": {"ionisation_energy": 6.51, "electron_affinity": 0.57}, "bottom": {"ionisation_energy": 6.55, "electron_affinity": 0.61}, "gap": 5.94}}, "change_in_the_crystal's_ionisation_energy_from_the_bare_film_as_the_faces'_mean": {"r²SCAN+rVV10": -1.81, "one-shot HSE06": -1.81, "HSE06": -1.78, "methods_agree_on_the_sign": "yes"}}, "r²SCAN+rVV10_structure": {"about": "Coordinations are Hoppe's effective ones, with their weighted bond lengths. An anion's charge is Bader's, with its hydrogens'. A face's anions are those down to 1.2 Å under its outer layer of cations.", "space_group_within_0.05_A": "Pm", "its_cut_leaves_two_like_faces": true, "the_crystal": {"coordination": 6.7, "bond_A": 2.15, "bader_charge_e": 2.68, "anions": ["8 O on 4 cations at 2.22 Å, -1.34 e"]}, "layers_of_cations_from_the_top": {"coordination": [6.0, 6.4, 6.0], "bond_A": [2.119, 2.14, 2.121], "bader_charge_e": [2.68, 2.68, 2.68]}, "spacings_between_them_A": [2.998, 2.994], "their_changes_from_the_crystal's_percent": [1.8, 1.7], "each_face's_anions_and_any_foreign_ones_inside": {"top": ["2 O on 3 cations at 2.08 Å, -1.29 e", "4 O on 4 cations at 2.25 Å, -1.33 e", "2 OH on 1 cation at 2.10 Å, -0.70 e", "2 OH on 3 cations at 2.36 Å, -0.71 e", "2 OH2 on 1 cation at 2.45 Å, -0.02 e"], "bottom": ["2 O on 3 cations at 2.07 Å, -1.29 e", "4 O on 4 cations at 2.24 Å, -1.33 e", "2 OH on 1 cation at 2.13 Å, -0.70 e", "2 OH on 3 cations at 2.36 Å, -0.71 e", "2 OH2 on 1 cation at 2.42 Å, -0.02 e"]}, "cell_A": [[7.159, 0.0, 0.0], [3.58, 6.297, 0.0], [0.0, 0.0, 25.7]], "fractional_positions": {"H": "0.4442 0.1145 0.7272; 0.9442 0.1145 0.7272; 0.4630 0.7872 0.7093; 0.9630 0.7872 0.7092; 0.7523 0.7871 0.7092; 0.2523 0.7871 0.7092; 0.0918 0.3194 0.6934; 0.5918 0.3194 0.6934; 0.5147 0.9734 0.3079; 0.0147 0.9734 0.3079; 0.3512 0.5118 0.2924; 0.8512 0.5117 0.2924; 0.6400 0.5119 0.2924; 0.1399 0.5120 0.2924; 0.6580 0.1865 0.2728; 0.1580 0.1865 0.2728", "O": "0.4078 0.6871 0.7060; 0.9078 0.6870 0.7060; 0.4982 0.0062 0.7009; 0.9982 0.0062 0.7009; 0.1040 0.2948 0.6565; 0.6040 0.2948 0.6565; 0.6367 0.7292 0.6284; 0.1367 0.7292 0.6284; 0.7669 0.9688 0.5934; 0.2670 0.9688 0.5934; 0.8192 0.3646 0.5828; 0.3192 0.3646 0.5828; 0.4473 0.6083 0.5352; 0.9473 0.6083 0.5352; 0.9835 0.0357 0.5211; 0.4835 0.0357 0.5211; 0.1174 0.2680 0.4790; 0.6175 0.2680 0.4790; 0.1581 0.6868 0.4658; 0.6581 0.6868 0.4658; 0.7856 0.9316 0.4181; 0.2855 0.9316 0.4181; 0.3347 0.3337 0.4074; 0.8347 0.3337 0.4074; 0.4653 0.5726 0.3724; 0.9654 0.5726 0.3724; 0.5023 0.9986 0.3448; 0.0022 0.9986 0.3448; 0.6045 0.2939 0.2993; 0.1046 0.2939 0.2993; 0.6958 0.6115 0.2964; 0.1958 0.6115 0.2964", "Hf": "0.4644 0.0740 0.6208; 0.9644 0.0740 0.6208; 0.3057 0.3915 0.5027; 0.8056 0.3915 0.5027; 0.1491 0.7051 0.3876; 0.6492 0.7050 0.3876", "Zr": "0.9550 0.5926 0.6134; 0.4550 0.5926 0.6134; 0.7982 0.9066 0.4982; 0.2982 0.9066 0.4982; 0.6390 0.2252 0.3803; 0.1390 0.2252 0.3803"}}, "notes_on_the_results": {"doubts": ["The bare film that its change counts from is only metastable, 0.02 J/m² over one that has left the phase, in r²SCAN+rVV10.", "No barrier towards the lower film was calculated, so this one may only rest on a shoulder on the way there."]}, "run_times": ["a search of the faces with the learned potential PET-MAD, 5 runs (36 to 60 atoms): 328 to 1,791 s each on 16 vCPUs (AMD EPYC).", "relaxations with the learned potential PET-MAD, 5 runs (36 to 60 atoms): 45 to 97 s each on 8 vCPUs (AMD EPYC, Intel Xeon).", "a film's PBEsol single point in Quantum ESPRESSO (36 atoms): 204 s on 16 vCPUs (AMD EPYC).", "a crystal's PBEsol single point in Quantum ESPRESSO (12 atoms): 86 s on 8 vCPUs (AMD EPYC)."]}